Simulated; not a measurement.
{"formula": "AuNb2Te4", "space_group": "C2/m", "property": "relaxed structure and formation energy", "method": {"name": "r²SCAN+rVV10", "program": "our DFT code"}, "notes": ["A learned potential took the relaxation's first steps, and DFT finished it. No distortion of lower symmetry was looked for, except any that an order of spins or orbitals brings, so the crystal may be unstable against one.", "The values with spin–orbit coupling rest on a further run, with no atom moved. All the others leave it out.", "The hull is built from a list of measured and predicted phases of these elements, in the same method. Most of those were relaxed by a learned potential and then loosely by DFT, which in a few left the potential's cell as it was.", "In our tests the cohesive energies of 22 transition metals missed by 0.4 eV per atom on average, and a compound carries its elements' errors in proportion.", "The states at the Fermi level are averaged over about 0.1 eV.", "A label such as Te1 counts that element's sites, in the structure's order.", "The formation energy is relative to fcc Au, bcc Nb and trigonal Te.", "Our list of phases has no other structure of this formula, so none was compared."], "structure": {"cell": {"a": 15.379, "b": 3.701, "c": 6.757, "beta": 115.57}, "sites": [["Au", "2a", 0, 0, 0], ["Nb", "4i", 0.2548, 0, 0.1809], ["Te", "4i", 0.1021, 0, 0.7561], ["Te", "4i", 0.3495, 0, 0.6738]], "relaxed_in": "r²SCAN+rVV10", "before_relaxation": {"source": "a calculated one from the Alexandria database", "space_group": "C2/m", "cell": {"a": 15.696, "b": 3.696, "c": 6.797, "beta": 115.48}, "sites": [["Au", "2a", 0, 0, 0], ["Nb", "4i", 0.2549, 0, 0.1811], ["Te", "4i", 0.1032, 0, 0.7576], ["Te", "4i", 0.3472, 0, 0.6704]]}}, "values": {"formation_energy_eV_per_atom": -0.373, "energy_above_hull_meV_per_atom": 96, "cohesive_energy_eV_per_atom": 4.28, "band_gap_eV": 0.0, "states_at_fermi_level_per_eV_per_atom": 0.57, "unenhanced_sommerfeld_coefficient_mJ_per_K2_per_mol_of_atoms": 1.34, "density_g_per_cm3": 8.55, "volume_Å3_per_atom": 24.78, "magnetic_order": "none", "formation_energy_with_spin_orbit_eV_per_atom": -0.363, "band_gap_with_spin_orbit_eV": 0.0, "states_at_fermi_level_with_spin_orbit_per_eV_per_atom": 0.58, "dimensions_of_bonding": 3, "is_polar": false, "nearest_neighbours_Å": {"Au–Te": 2.72, "Nb–Te": 2.76}, "neighbours": {"Au": "6 Te (2 at 2.72 and 4 at 3.04 Å)", "Nb": "6 Te at 2.76 to 3.00 Å and 2 Nb at 3.02 Å [NbTe₆ octahedron, angles 72 to 115°]", "Te1": "1 Au at 2.72 Å and 3 Nb (2 at 2.76 and 1 at 2.82 Å)", "Te2": "3 Nb (2 at 2.88 and 1 at 3.00 Å) and 2 Au at 3.04 Å"}, "shortest_distances_of_other_pairs_Å": {"Au–Nb": 3.57, "Au–Au": 3.7}, "lowest_mixture_of_other_formulas": [{"formula": "NbTe2", "space_group": "C2/m", "share_of_atoms": 0.857, "formation_energy_eV_per_atom": -0.547, "structure_is_from": "the Materials Project"}, {"formula": "Au", "share_of_atoms": 0.143}], "energy_above_that_mixture_meV_per_atom": 96}, "repeats": [{"of": "relaxation and ground state", "report": ["VASP relaxed AuNb₂Te₄ again in r²SCAN+rVV10, from our DFT code's structure but with its own starting spins, with VASP's own PAW files and energies of the elements. Our DFT code's values are in brackets.", "It has space group C2/m, with a = 15.231 Å (15.379 Å), b = 3.734 Å (3.701 Å), c = 6.786 Å (6.757 Å), β = 115.53° (115.57°), and no atom shifted by more than 0.016 Å within the cell.", "Formation energy: −0.371 eV per atom (−0.373).", "Volume: 24.87 Å³ per atom (24.78).", "Gap: 0.00 eV (0.00)."], "run_times": {"this_calculation": ["The learned potential PET-OMat, finite-difference Hessian to precondition DFT's relaxation (7 atoms): 8 s on 4 vCPUs (AMD EPYC)."]}}], "notes_on_the_results": {"notes": ["Through its 6 Te, Au shares faces with 2 Nb, edges with 2 Au, and corners with 12 Nb. Through its 6 Te, Nb shares a face with 1 Au, edges with 6 Nb, and corners with 6 Au.", "No lower state came from starting with parallel or opposed spins. The first, coarse run had moments, which died in the relaxation."], "on_the_method": {"known_error": "On compounds with a large volume per atom in our tests, it missed measured formation enthalpies by 0.06 eV per atom and volumes by 1.7% on average. Its competing phases and elements may have used any of our builds. Put on one zero, their energies agreed within 0.13 meV per atom in nine of ten, but about one magnetic run in fifty ended in another state."}}, "run_times": {"relaxation_and_ground_state": ["The learned potential PET-MAD, first guess at the structure, which DFT may not use (7 atoms): 12 s on 4 vCPUs (AMD EPYC).", "Our DFT code, r²SCAN+rVV10 single point, 4 runs (7 atoms): from 14 s (200 k-points, light settings) to 18 s (240 k-points, light settings) on 4 vCPUs (Intel Xeon), summing to 63 s.", "Our DFT code, r²SCAN+rVV10 single point, 9 runs: from 6 s (7 atoms, 200 k-points, spin-polarised, light settings) to 22 s (14 atoms, 120 k-points, spin-polarised, light settings) on 16 vCPUs, summing to 2.1 min.", "Our DFT code, r²SCAN+rVV10 relaxation, 3 runs (7 atoms): from 24 s (512 k-points, 7 steps) to 48 s (240 k-points, spin-polarised, 10 steps) on 16 vCPUs (Intel Xeon), summing to 1.7 min.", "Our DFT code, r²SCAN+rVV10 single point with band energies (7 atoms, 288 k-points, bands at 372 k-points): 18 s on 16 vCPUs (Intel Xeon).", "Our DFT code, r²SCAN+rVV10 single point with density of states (7 atoms, 135 k-points, 1,080-point k-mesh for the density of states): 9 s on 16 vCPUs (Intel Xeon).", "Our DFT code, r²SCAN+rVV10+SOC single point with density of states (7 atoms, 135 k-points, 1,080-point k-mesh for the density of states): 36 s on 16 vCPUs (Intel Xeon).", "Together these used 83 vCPU-minutes."]}}